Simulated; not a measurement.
{"formula": "Y2ZnSn", "space_group": "P2_1/m", "property": "magnetic ordering temperature, exchange couplings and magnons", "method": {"name": "r²SCAN linear response, with a classical Monte Carlo", "program": "The DFT code and UppASD 6.0.2"}, "notes": ["The spins are turned slightly, with all the electrons free to relax, and the energy is mapped on E = −Σ J e·e over pairs of unit vectors, so a positive J favours parallel spins.", "The Curie–Weiss temperature is much rougher than an ordering temperature, and can have the wrong sign where couplings compete.", "A coupling's neighbours are the number of such pairs that an atom of its first site has, on average.", "An element's sites are numbered as they come in the structure.", "The values leave out spin–orbit coupling."], "caution": "Some of these results are doubtful; see the notes after them.", "values": {"curie_temperature_K": 77, "mean_field_temperature_K": 103, "curie_weiss_temperature_K": 103, "model_keeps_the_order": true, "magnon_bandwidth_meV": 233, "mean_spins_with_what_they_induce_μB": {"Y1": 0.29, "Y2": 0.34}, "chief_couplings": [{"pair": "Y1–Y1", "distance_Å": 3.76, "neighbours": 2, "J_meV": 2.38}, {"pair": "Y1–Y1", "distance_Å": 4.01, "neighbours": 2, "J_meV": 1.72}, {"pair": "Y2–Y2", "distance_Å": 3.77, "neighbours": 2, "J_meV": 3.2}, {"pair": "Y2–Y2", "distance_Å": 3.88, "neighbours": 2, "J_meV": 2.01}, {"pair": "Y2–Y2", "distance_Å": 4.24, "neighbours": 2, "J_meV": 3.21}, {"pair": "Y1–Y2", "distance_Å": 3.88, "neighbours": 2, "J_meV": 2.13}, {"pair": "Y1–Y2", "distance_Å": 4.21, "neighbours": 1, "J_meV": 3.16}]}, "structure": {"cell": {"a": 6.01, "b": 4.24, "c": 8.574, "beta": 109.29}, "sites": [["Y", "2e", 0.2003, 0.25, 0.4233], ["Y", "2e", 0.7253, 0.25, 0.9356], ["Zn", "2e", 0.1333, 0.25, 0.7892], ["Sn", "2e", 0.6316, 0.25, 0.2876]], "relaxed_in": "r²SCAN", "starting_structure": "a calculated one from the Alexandria database"}, "ground_state": {"method": "r²SCAN", "program": "dft", "energy_above_hull_meV_per_atom": 66, "magnetic_order": "ferromagnetic", "kind_of_order_is_decided_in_this_method": false}, "notes_on_the_results": {"notes": ["No d or f shell in it has a moment of over 0.25 μB, so the model takes the atoms with the largest moments for its spins. Such moments needn't act as rigid spins, so its temperatures may be far off.", "In this calculation it is a metal.", "All of one atom's couplings add up to: Y1 +23.5, Y2 +29.2 meV. The model fades them out between 12 and 24 Å, and each sum is of the faded ones, though the chief couplings are given whole. Couplings that aren't listed change these sums markedly.", "In the model this order is stable against every small turn, so no spiral, canting or other order lies lower.", "Moments this small change their size as they turn, which the model leaves out, so the temperatures may be wrong by a factor of two or more.", "The magnons are from linear spin-wave theory without anisotropy, and the stiffness D of ħω = Dq² is 317 meV Å², the geometric mean of three principal values that run from 100 to 750. That is an exchange stiffness A of 0.78 pJ/m. But the long waves depend too much on distant couplings for that to be given as a value. The higher magnons would be broadened by the electrons' spin flips. The model holds these small moments at a fixed size, so its magnons may be far off.", "The response is on a k-mesh of 432 points, with a smearing of 0.1 eV.", "A metal's distant couplings converge slowly. In our test on 142 metals of up to 16 atoms, by the force theorem, a k-mesh 1.5 times as fine, with the couplings faded out by 36 Å, changed the mean-field temperature by a median 1%. It changed those stiffnesses and magnon speeds that we would give as values by a median 3%, and one in ten by over 14%, and it reversed the order's stability against small turns in 9 of the metals.", "The remaining notes are on the crystal's structure and ground state.", "The magnetic order is undecided, since a rougher run with opposed spins, which are slight within the atomic spheres, ended near or below parallel spins and wasn't followed up. DFT often gives a metal weak moments that the real one lacks, so this one's may not be real."]}, "run_times": {"this_property": ["r²SCAN single point (8 atoms, 80 k-points, spin-polarised, light settings): 23 s on 4 vCPUs (Intel Xeon).", "r²SCAN single point with exchange couplings (8 atoms, 432 k-points, spin-polarised): 10 min on 16 vCPUs (Intel Xeon).", "UppASD, classical Heisenberg Monte Carlo temperature scan with the model's ground state and spin waves (4 spins and 2,208 couplings per cell, supercells of some thousands of spins): 6.6 min on 2 vCPUs (AMD EPYC).", "Together these used 3.0 vCPU-hours."]}}